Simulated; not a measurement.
{"formula": "CaRh4Ge2", "space_group": "P4_2/mnm", "property": "orbital make-up of the electronic states", "method": {"name": "r²SCAN, with Löwdin's projections of the states", "program": "our DFT code", "known_error": "In our tests on 61 crystals, our DFT code and VASP agreed within 0.05 eV on a centre and 1 point on a share nine times in ten, but another choice of orbitals often changes a share by 10 to 60% of itself, and typically moves a centre by 0.1 eV, or by 0.3 for an early metal's d and 0.7 for a metal's p."}, "notes": ["Our DFT code projects the states on free atoms' orbitals, made orthogonal by Löwdin's method, and our own script averages over energy, so counts and shares are approximate.", "A shell's centre is the mean energy of the middle 80% of its filled states, over all its element's atoms, and its marks are the means around their 10% and 90% points. Its count includes its share of the bonds, so a formally empty shell has one too.", "Energies are from the Fermi level, and states are counted down to −12 eV, or −17 for Ge 4s and Ge 4p. A shell may have gaps between its marks, so its centre is a mean and needn't be a level. Weight in a distant band can pull a mark far out, and the centre too.", "Densities of states are of both spins, and are converged to about 5%, except beside narrow peaks and in dips. Those at the Fermi level are averaged over about 0.1 eV, so beside a steep edge they take in its tail.", "The rest of the states lies in shells that aren't named, such as most elements' outer s, or in no orbital, as between the atoms. Most metals' empty p shells aren't projected on, so their neighbours' counts and shares take in part of that weight.", "The empty d shell of Ca is projected on for the shares, and not for the counts.", "The d shell of Ca is wide enough to take in part of the neighbours' states, so its weight at the Fermi level can be too high."], "values": {"filled_shells": {"Rh 4d": {"electrons_per_atom": 8.4, "centre_eV": -2.64, "lower_mark_eV": -4.9, "upper_mark_eV": -0.7}, "Ge 4s": {"electrons_per_atom": 1.4, "centre_eV": -9.4, "lower_mark_eV": -10.1, "upper_mark_eV": -5.1}, "Ge 4p": {"electrons_per_atom": 2.9, "centre_eV": -3.64, "lower_mark_eV": -5.4, "upper_mark_eV": -1.1}}, "states_at_the_fermi_level_per_eV_per_atom": 0.62, "mean_states_per_eV_per_atom_in_ranges_from_the_fermi_level": {"−1.5 to 0 eV": 0.97, "−0.3 to 0 eV": 0.73, "0 to 0.3 eV": 0.52, "0 to 1.5 eV": 0.49}, "shares_at_the_fermi_level_percent": {"Rh 4d": 74, "Ge 4p": 11, "Ca 3d": 3, "Ge 4s": 2, "the rest": 10}, "states_at_the_fermi_level_per_eV_per_atom_of_its_element": {"Ca 3d": 0.15, "Rh 4d": 0.8, "Ge 4s": 0.043, "Ge 4p": 0.25}}, "structure": {"cell": {"a": 7.685, "c": 3.851}, "sites": [["Ca", "2a", 0, 0, 0], ["Rh", "8i", 0.1582, 0.5763, 0], ["Ge", "4f", 0.2726, 0.2726, 0]], "relaxed_in": "r²SCAN", "starting_structure": "a calculated one from the Alexandria database"}, "ground_state": {"method": "r²SCAN", "program": "our DFT code", "energy_above_hull_meV_per_atom": 49, "magnetic_order": "none"}, "notes_on_the_results": {"notes": ["Within 1.5 eV of the Fermi level the density of states, per eV and atom and averaged over about 0.1 eV, is highest (1.19) at −0.75 eV. Within 1.5 eV of the Fermi level it is lowest (0.41) at +0.90 eV."]}, "run_times": {"this_property": ["Our DFT code, r²SCAN single point with density of states, 2 runs (14 atoms, 225 k-points, 1,377-point k-mesh for the density of states): 29 s each on 16 vCPUs (AMD EPYC).", "Of these, the runs added for the analysis of the shells (methods run: r²SCAN) used 7.7 vCPU-minutes.", "Of these, the runs added for the analysis of the Fermi level (methods run: r²SCAN) used 7.7 vCPU-minutes.", "A calculation may also rest on runs that weren't added for it."]}}